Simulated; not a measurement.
{"formula": "Ag7Zr6F31", "space_group": "R-3", "property": "refractive index and optical absorption", "method": {"name": "r²SCAN by independent particles, moved to HSE06's gap, without excitons, local fields, phonons or spin–orbit coupling", "program": "dft", "known_error": "In our tests on 54 crystals with direct gaps over 1.2 eV, it missed the refractive index measured below the gap by 3% on average, while Abbe numbers were about a quarter too high, and absorption near the edge was often only half the measured."}, "notes": ["The onsets rest on HSE06's gap, which is too narrow in such halides, and leave out excitons, which lower a real edge and so take back part of that error. In our tests on five, that gap lay from 1.5 eV under the measured edge of absorption to 0.3 above it.", "The remaining notes are on the crystal's structure and ground state.", "r²SCAN puts Cu's and Ag's filled d levels too high, so such a compound's gap is typically 1 to 2 eV too narrow, and can close."], "caution": "Some of these results are doubtful; see the notes after them.", "values": {"refractive_index_at_long_wavelengths": 1.67, "electronic_permittivity": 2.78, "refractive_index_at_589_nm": 1.68, "refractive_index_at_589_nm_by_polarisation": {"across c": 1.68, "along c": 1.69}, "birefringence_at_long_wavelengths": 0.012, "birefringence_at_589_nm": 0.013, "abbe_number": 61, "onset_of_direct_absorption_at_1_per_μm_eV": 5.42, "onset_above_band_gap_eV": 0.55, "onset_of_direct_absorption_at_10_per_μm_eV": 6.9, "direct_absorption_at_589_nm_per_μm": 0, "efficiency_of_an_ideal_solar_cell_0.5_μm_thick_by_direct_absorption_percent": 0.0}, "structure": {"cell": {"a": 13.959, "c": 9.751}, "sites": [["Ag", "3a", 0, 0, 0], ["Ag", "18f", 0.0287, 0.4453, 0.6568], ["Zr", "18f", 0.0541, 0.8661, 0.3292], ["F", "3b", 0, 0, 0.5], ["F", "18f", 0.0229, 0.4475, 0.9261], ["F", "18f", 0.0363, 0.9108, 0.7174], ["F", "18f", 0.0413, 0.429, 0.4032], ["F", "18f", 0.048, 0.2104, 0.4976], ["F", "18f", 0.0547, 0.8752, 0.1175]], "relaxed_in": "r²SCAN", "starting_structure": "a measured one from the Crystallography Open Database"}, "ground_state": {"method": "r²SCAN", "program": "dft", "energy_above_hull_meV_per_atom": 0, "magnetic_order": "none"}, "notes_on_the_results": {"notes": ["Every transition is moved up by 1.58 eV, which makes the least direct gap 4.89 eV, as in HSE06. The band gap in HSE06 is 4.87 eV, and without phonons nothing is absorbed between the two.", "The transition across r²SCAN's least direct gap, at Γ, is forbidden or nearly so: its Kane energy 2|p|²/m is under 0.01 eV. The first transition at that point whose mean Kane energy is 1 eV or more lies 2.92 eV higher.", "Direct absorption that is under 1 per μm, but can still matter in a thick piece, begins at the least direct gap of 4.89 eV.", "The polarisations' onsets lie close together: their spread, from where one reaches 1 per μm to where all do, is 0.08 eV.", "Up to 12 eV, the mean ε₂, smoothed, has peaks of 0.45 at 5.7 eV and 1.2 at 7.5 eV.", "Spin–orbit coupling, which is left out, narrows the band gap by 0.10 eV, and may move the onsets by as much."]}, "run_times": {"this_property": ["HSE06 single point with band energies (44 atoms, 3×3×3 k-mesh, bands at 3 k-points): 84 s on 32 vCPUs (AMD EPYC).", "r²SCAN single point with independent-particle optics, 2 runs (44 atoms, 28 k-points): 23 s (1 k-point for the optics, 96 empty bands) and 7.3 min (152 empty bands) on 16 vCPUs (AMD EPYC).", "Together these used 2.8 vCPU-hours."]}}